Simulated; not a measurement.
{"fragment": "SiHBr2", "formula": "SiHBr2", "face": "hexagonal MoSi₂(10-11)", "about": "Part of a network of reactions for the thermal atomic layer deposition of MoSi2 on itself. The slab was cut from the crystal at rev-vdW-DF2's lattice (a = 4.612, c = 6.600 Å), and is 6.8 Å thick, with its lowest 45% of atoms held and Si outermost. In rev-vdW-DF2 it had the lowest surface energy, by only 0.7%, of 24 endings of 6 low-index faces that aren't polar, each in its smallest cell, at chemical potentials midway between those of the film's equilibria with its two neighbouring solids. In rev-vdW-DF2's tests of this slab with Cl, CO and an adatom, a finer k-mesh than the energies' moved an energy of adsorption by up to 0.02 eV (1.5%), a wider cell (where the site was the same) by 0.02 eV (1.3%), and more held layers by 0.03 eV (2.0%), where the percentages are of those energies' mean size. The solid MoSi2 of a cycle's reactions is the usual form, against which this one's static energy is +0.028 eV an atom in rev-vdW-DF2. The film is taken to be this form of the crystal, though it may grow in another, or be amorphous.", "method": "Plane-wave PAW DFT. rev-vdW-DF2 made the structures and vibrations, from starts that learned potentials proposed, and r²SCAN+rVV10, optB88-vdW and RPBE are single points on those structures. optB88-vdW is close kin to rev-vdW-DF2, so their agreement shows little, and RPBE has no dispersion, so it binds large fragments too weakly. A star marks what is adsorbed. Each fragment is alone in its cell on a clean face, where a film that grows is crowded and rough. Energies are electronic, with no zero-point energy unless they say so. The slab is Mo18Si42, with its lowest 27 atoms held, in a cell of 1.07 nm² by 22.5 Å, with a dipole correction. Its k-mesh is 2×2 shifted for structures and 3×3 for energies, which are extrapolated from a Gaussian smearing of 0.2 eV. Each energy had a search for lower electronic states. rev-vdW-DF2's also tested for a magnet, and the other methods have spin only where it found one. Free molecules and solids were relaxed in rev-vdW-DF2 too, in cells and meshes of their own, and each method has one cutoff for them and the slab. Atoms count as bonded within 1.22 times the sum of their covalent radii plus 0.1 Å, and hollows of different stacking aren't told apart. Wavenumbers are with the slab held still, so by the reduced mass the stretch of a bond to one of its atoms is too low, by up to about half where that atom is much the lighter.", "search": "The learned potential PET-MAD relaxed 112 starts, which were made by docking it at random sites. It then tried 64 changes to the lowest. Another learned potential relaxed 144 more starts. DFT relaxed 6 of the proposed structures. Its state came from none of those searches' starts, but from a second search or a saddle's descent.", "known_errors": ["Against 9 binding energies of H, O and small molecules on Ru, Rh and Ir, derived from measurements, the mean absolute error was 0.33 eV (29% of the mean size) in rev-vdW-DF2, 0.49 (43%) in r²SCAN+rVV10, 0.33 (29%) in optB88-vdW and 0.29 (25%) in RPBE. In rev-vdW-DF2, all of them were too strong. RPBE's error is mostly that of NH₃ and two alkanes, which it binds too weakly or not at all. In rev-vdW-DF2, 7 differences between them of over 0.2 eV (0.61 on average) were 25% off, and 100% had the right sign. So rev-vdW-DF2 missed our pass mark (0.2 eV and 25%, with differences under 50% off and 85% right in sign). Trends between faces are barely tested. No measured case had a halogen, a precursor or a large ligand, or was on Mo or a compound.", "A random 75 early fragments were searched again, about three times as hard and from another seed. In rev-vdW-DF2 that found a state over 0.1 eV lower (3% of a mean formation energy) in 6 of them, by at most 0.8 eV. The larger ones among them had had about 50 to 65 starts on PET-MAD, where later ones have 112."], "first_starts_that_became_something_else_on_PET-MAD": {"SiHBr* + Br*": 18, "SiBr2* + H*": 5, "SiH* + 2 Br*": 4}, "formation_energy_eV": {"reaction": "2 HBr(g) + SiH4(g) → SiHBr2* + 2.5 H2(g)", "rev-vdW-DF2": -2.66, "r²SCAN+rVV10": -2.83, "optB88-vdW": -2.63, "RPBE": -1.41, "range": "1.42 eV, 60% of their mean size (0.20 eV without RPBE)", "signs": "agree"}, "in_rev-vdW-DF2": {"bonded": "Br to 1 Mo and 1 Si; Si to 1 Mo and 2 Si", "bonds_to_the_slab_Å": {"Br1–Si(s)": [2.42], "Br1–Mo(s)": [2.75], "Si2–Si(s)": [2.42, 2.82], "Si2–Mo(s)": [2.5]}, "own_bonds_Å": {"Si2–H3": 1.5, "Si2–Br4": 2.29}, "bader_charge_e": -0.56, "bader_charges_e": {"Br1": -0.54, "Si2": 1.22, "H3": -0.61, "Br4": -0.63}, "work_function_eV": {"clean": 5.07, "with_it": 4.95}, "d_band_centre_of_the_bonded_atoms_when_clean_eV": -0.19, "largest_move_of_a_slab_atom_Å": 0.83, "wavenumbers_cm-1": "36 50 88 100 107 144 185 246 391 622 693 2053", "poses_and_their_eV_above_it_on_the_structures_mesh": [["Br to 1 Mo and 1 Si; Si to 1 Mo and 2 Si", 0.0], ["Si to 2 Mo and 1 Si; H to 1 Mo; Br to 1 Si", 0.14], ["Si to 1 Si; Br to 1 Mo and 1 Si", 0.24], ["Si to 1 Si", 0.32]], "structure_Å": "Br1 0.00 0.00 1.31; Si2 2.31 -1.90 0.96; H3 2.72 -0.70 1.78; Br4 1.55 -3.32 2.58; Mo(s) 0.86 0.79 -1.19; Si(s) -2.00 -0.79 0.19; Mo(s) 2.27 -2.13 -1.53; Si(s) 3.28 0.22 -0.62; Si(s) 4.53 -2.39 0.12"}, "doubts": ["Some of these results are doubtful; see the notes after them."], "notes_on_the_results": {"doubts": ["It moves an atom of the slab by 0.83 Å, so it doesn't simply lie on the face as that was cut.", "It is 0.14 eV higher in rev-vdW-DF2 in the lowest pose found with no bond past the usual limit.", "In DFT 2 of its 6 starts didn't stay whole, and the lowest of those became SiBr2* + H*, so this minimum may be a high and short-lived one, whose energy is no guide to how strongly the face binds it."]}, "run_times": ["a search for a fragment's poses with the learned potential PET-MAD (64 atoms): 333 s on 16 vCPUs (AMD EPYC).", "relaxations with a learned potential, and not DFT (64 atoms): 16 s on one shared H100.", "rev-vdW-DF2 relaxation of a slab, 7 runs (60 to 64 atoms): 35 to 167 s each on 16 vCPUs (AMD EPYC, Intel Xeon).", "rev-vdW-DF2 single point on a slab, with a search for lower electronic states, 3 runs (60 to 64 atoms): 17 to 410 s each on 16 vCPUs (AMD EPYC, Intel Xeon).", "r²SCAN+rVV10 single point on a slab, with a search for lower electronic states, 2 runs (60 to 64 atoms): 61 to 68 s each on 16 vCPUs (AMD EPYC, Intel Xeon).", "optB88-vdW single point on a slab, with a search for lower electronic states, 2 runs (60 to 64 atoms): 51 to 101 s each on 16 vCPUs (Intel Xeon).", "RPBE single point on a slab, with a search for lower electronic states, 2 runs (60 to 64 atoms): 19 to 34 s each on 16 vCPUs (AMD EPYC, Intel Xeon).", "rev-vdW-DF2 force constants of an adsorbate by finite differences in the DFT code (64 atoms): 169 s on 16 vCPUs (AMD EPYC)."]}